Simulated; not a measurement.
{"material": "NbO on InAlAs₂(001)", "family": "metallic compounds on III–V and II–VI semiconductors", "design": {"semiconductor": "InAlAs2", "face": "(001)", "contact": "NbO"}, "name": "NbO on InAlAs₂(001)", "semiconductor": "InAlAs2", "semiconductor_face": "(001)", "contact": "NbO", "contact_structure": "relaxed from COD 1010410", "contact_space_group": "Pm-3m", "spin": "none, so any magnetic order is left out", "terminating_element": null, "segregated_element": null, "method": "Periodic cells of alternating semiconductor and contact, each with two interfaces and its own orientation of the contact, which takes the strain. The learned potential PET-MAD chose each cell's endings and arrangement. Our DFT code then relaxed all but the semiconductor's middle in r²SCAN (PAW, 480 eV). A barrier joins r²SCAN's Fermi level to the bulk's HSE06 band edges through the electrostatic potential in that middle, with spin–orbit coupling in the valence edge. It and the interface energy are means of the cell's two interfaces. The interface energy is against the bulk semiconductor and the strained contact, whose strain energy is the learned potential's, at the chemical potentials given, which are in the middle of any range that is left free, and against the pure element for any added atoms. That with no reservoir has each cell at the potentials that favour it least, of those that the two crystals allow with the difference between the two mixed elements held as given. A relaxation has settled once its forces are under 0.12 eV/Å and the next step promises under 0.03 eV, or once they are under 0.35 eV/Å and two steps have gained under 0.03 eV.", "check_against_measurements": {"summary": "This method failed its comparison with measurements on such contacts. Against 47 published barriers of cleanly laid contacts on III–V crystals, nearly all pure metals and two on an antimony-covered face, it was 0.30 eV off (root mean square), and 0.19 eV too low on average. The difference between two contacts on one crystal was 0.22 eV off, which is worse than the 0.17 eV of predicting none, though the difference between two semiconductors under one metal did beat that. These compounds, the ordered alloys and interface energies are unchecked. So these values are this method's, and aren't known to be a real contact's.", "properties": {}}, "notes": ["arsenic's chemical potential is against its layers as r²SCAN relaxed them, which lie much further apart than in grey arsenic", "every interface is clean and at 0 K; the search lets the outer 3 to 4 Å of each crystal mix, which for a reactive metal can take up most or all of the contact, as that may be only 11 Å thick", "the search is short and can miss the lowest arrangement, and the barriers have no image lowering or band bending", "the k-mesh is shifted to leave out the zone's centre, so states at a band's very edge aren't sampled; a negative barrier means that the Fermi level lies in the band, and its size is rough", "VASP supplied the band edges' small steps from the k-mesh to the true extrema, and the spin–orbit shift", "the two mixed elements' chemical potentials differ as the energies of formation of InAs and AlAs do, or as nearly as the contact allows", "InAlAs₂ is an ordered crystal, which stands for the alloy with equal parts"], "caution": "Some of these results are doubtful; see the notes after them.", "electron_barrier_eV": 0.49, "hole_barrier_eV": 0.87, "hse06_band_gap_eV": 1.36, "interface_energy_J_per_m2": -0.56, "interface_energy_with_no_reservoir_J_per_m2": 1.3, "values_are": "means over the cells", "cells_without_a_result": 0, "barrier_standard_error_eV": 0.33, "barrier_standard_error_is": "from these cells' scatter", "chemical_potentials_against_the_elements_eV": {"In": -0.37, "Al": -0.85, "As": -0.37, "Nb": -2.22, "O": -2.22}, "cells": [{"contact_face": "(100)", "contact_strains_percent": [-1.5, -1.5], "area_angstrom2": 86.3, "formula": "Al25As40In20Nb44O55", "electron_barrier_eV": 0.82, "hole_barrier_eV": 0.54, "interface_energy_J_per_m2": -0.88, "rough_electron_barriers_at_the_semiconductors_upper_and_lower_faces_from_the_field_in_its_middle_eV": [0.96, 0.68], "k_mesh": [4, 4, 1], "largest_force_eV_per_angstrom": 0.081, "relaxation_settled": true, "thickest_mixed_layer_angstrom": 0.0, "contact_atoms": 99, "contact_atoms_over_3.6_angstrom_from_the_semiconductors": 55, "structure_from_the_learned_potential": {"lattice_angstrom": [[4.156, 8.311, 0.0], [-8.311, 4.156, 0.0], [0.895, 1.528, 38.845]], "species": ["O", "Nb", "Nb", "Nb", "Nb", "Nb", "Nb", "O", "Nb", "Nb", "Nb", "O", "Nb", "O", "O", "O", "O", "O", "O", "O", "O", "O", "O", "Nb", "O", "O", "Al", "Al", "Al", "Al", "Al", "As", "As", "As", "As", "As", "In", "In", "In", "In", "In", "As", "As", "As", "As", "As", "Al", "Al", "Al", "Al", "Al", "As", "As", "As", "As", "As", "In", "In", "In", "In", "In", "As", "As", "As", "As", "As", "Al", "Al", "Al", "Al", "Al", "As", "As", "As", "As", "As", "In", "In", "In", "In", "In", "As", "As", "As", "As", "As", "Al", "Al", "Al", "Al", "Al", "As", "As", "As", "As", "As", "In", "In", "In", "In", "In", "As", "As", "As", "As", "As", "Al", "Al", "Al", "Al", "Al", "Nb", "O", "O", "O", "O", "Nb", "Nb", "O", "O", "O", "O", "O", "O", "O", "O", "O", "O", "Nb", "Nb", "Nb", "Nb", "Nb", "Nb", "Nb", "Nb", "Nb", "Nb", "O", "O", "O", "O", "O", "O", "O", "O", "O", "O", "O", "Nb", "Nb", "Nb", "Nb", "Nb", "Nb", "Nb", "Nb", "Nb", "Nb", "Nb", "Nb", "Nb", "Nb", "Nb", "O", "O", "O", "O", "O", "O", "O", "O", "O", "O", "O", "O", "O", "O", "O", "Nb", "Nb", "Nb", "Nb", "Nb"], "cartesian_positions_angstrom": [[-0.714, 0.456, -16.794], [1.33, 4.572, -16.4], [1.878, 7.471, -16.406], [-1.534, 5.155, -16.396], [-1.905, 2.094, -16.375], [-3.569, 11.33, -16.381], [-3.96, 8.244, -16.373], [0.182, 6.326, -16.334], [-1.18, 7.938, -16.369], [0.938, 1.64, -16.34], [-4.795, 2.538, -16.327], [-3.114, 3.774, -16.259], [-4.337, 5.488, -16.282], [-5.726, 7.059, -16.228], [-2.374, 9.674, -16.2], [-7.465, 4.325, -14.857], [1.757, 8.948, -14.849], [-0.516, 2.274, -14.568], [3.072, 6.801, -14.538], [-1.433, 5.211, -14.402], [-4.111, 8.382, -14.386], [-0.954, 8.02, -14.328], [1.22, 4.528, -14.308], [-2.703, 6.869, -14.294], [-4.213, 5.411, -14.239], [-4.431, 2.46, -14.186], [-0.417, 3.896, -13.784], [0.309, 9.115, -13.746], [3.428, 8.6, -13.885], [-5.489, 9.329, -13.774], [-4.357, 3.978, -13.162], [-6.49, 4.134, -11.958], [-2.1, 4.016, -11.862], [1.882, 8.44, -11.901], [-2.82, 8.238, -11.674], [-5.27, 8.412, -11.519], [-2.144, 10.456, -10.264], [-6.113, 6.081, -10.273], [-2.163, 6.143, -10.23], [-2.077, 2.075, -10.151], [2.169, 6.36, -10.165], [-0.014, 6.23, -8.704], [0.072, 2.103, -8.661], [-0.047, 10.366, -8.628], [-4.156, 6.174, -8.524], [-4.114, 10.489, -8.51], [-4.159, 4.108, -7.216], [-4.161, 8.329, -7.258], [0.02, 0.079, -7.209], [0.018, 4.167, -7.297], [-0.016, 8.292, -7.286], [-6.224, 4.159, -5.87], [-6.238, 8.316, -5.912], [2.062, 8.321, -5.914], [-2.051, 4.147, -5.915], [-2.078, 8.305, -5.912], [-2.078, 10.389, -4.298], [-6.233, 6.233, -4.298], [2.078, 6.233, -4.298], [-2.078, 2.078, -4.298], [-2.078, 6.233, -4.298], [-4.156, 2.078, -2.695], [-4.156, 6.233, -2.695], [-4.156, 10.389, -2.695], [0.0, 2.078, -2.695], [0.0, 6.233, -2.695], [-4.156, 4.156, -1.348], [-4.156, 8.311, -1.348], [0.0, 0.0, -1.348], [0.0, 4.156, -1.348], [0.0, 8.311, -1.348], [-6.233, 4.156, 0.0], [-6.233, 8.311, 0.0], [2.078, 8.311, 0.0], [-2.078, 4.156, 0.0], [-2.078, 8.311, 0.0], [-2.078, 10.389, 1.603], [-6.233, 6.233, 1.603], [2.078, 6.233, 1.603], [-2.078, 2.078, 1.603], [-2.078, 6.233, 1.603], [-4.156, 2.078, 3.206], [-4.156, 6.233, 3.206], [-4.156, 10.389, 3.206], [0.0, 2.078, 3.206], [0.0, 6.233, 3.206], [-4.156, 4.156, 4.554], [-4.156, 8.311, 4.554], [0.0, 0.0, 4.554], [0.0, 4.156, 4.554], [0.0, 8.311, 4.554], [-6.237, 4.152, 5.906], [-6.229, 8.341, 5.884], [2.088, 8.207, 5.892], [-2.083, 4.146, 5.912], [-2.088, 8.366, 5.907], [-2.102, 1.983, 7.435], [-6.251, 6.264, 7.461], [-2.063, 6.275, 7.488], [-2.112, 10.432, 7.589], [2.134, 6.174, 7.615], [0.053, 10.204, 9.082], [-0.01, 2.16, 9.032], [-4.242, 6.35, 9.116], [-0.008, 6.281, 9.119], [-4.135, 10.358, 9.245], [-3.53, 4.141, 9.829], [-0.887, 4.211, 10.088], [-3.216, 8.439, 10.654], [-0.659, 8.009, 10.776], [0.276, 2.002, 11.464], [-4.339, 11.392, 11.808], [-3.975, 4.051, 11.732], [-6.98, 4.641, 11.816], [-0.838, 3.498, 11.826], [-1.221, 0.889, 11.863], [-5.094, 5.813, 11.891], [-2.745, 2.335, 11.9], [-6.573, 7.18, 11.92], [-3.646, 7.202, 11.954], [-0.042, 9.263, 11.958], [-3.13, 9.782, 11.959], [2.285, 6.376, 11.98], [-0.683, 6.731, 12.097], [0.221, 1.999, 13.933], [-5.593, 2.794, 13.997], [-2.287, 5.322, 14.009], [-4.794, 8.645, 14.046], [-0.602, 6.571, 13.908], [-3.928, 4.056, 13.884], [-3.618, 6.922, 13.951], [-3.216, 9.996, 13.945], [2.344, 6.207, 13.919], [-0.107, 9.508, 13.964], [-6.802, 4.482, 13.931], [-1.103, 3.637, 13.938], [-6.355, 7.307, 13.964], [-1.486, 0.804, 13.986], [1.062, 7.815, 14.131], [-0.213, 9.495, 16.107], [-6.859, 4.489, 16.103], [-1.028, 3.656, 16.093], [-3.533, 6.982, 16.108], [2.279, 6.147, 16.128], [-3.1, 9.876, 16.099], [-1.413, 0.768, 16.131], [-3.946, 4.071, 16.058], [-6.459, 7.383, 16.123], [-0.621, 6.549, 16.124], [-1.85, 8.207, 16.206], [-4.361, 11.53, 16.169], [-2.69, 2.419, 16.037], [-5.193, 5.735, 16.037], [0.627, 4.906, 16.22], [-0.229, 9.459, 18.213], [-6.89, 4.454, 18.243], [-0.994, 3.682, 18.239], [-3.495, 6.992, 18.218], [2.282, 6.136, 18.224], [-3.105, 9.881, 18.21], [-1.394, 0.679, 18.256], [-3.931, 4.051, 18.217], [-6.476, 7.436, 18.247], [-0.614, 6.552, 18.209], [-5.605, 2.829, 18.246], [0.213, 1.99, 18.324], [-2.285, 5.306, 18.261], [-4.773, 8.628, 18.261], [1.045, 7.814, 18.258], [-0.228, 9.497, 20.328], [-6.8, 4.414, 20.378], [-1.086, 3.736, 20.391], [-3.521, 6.969, 20.364], [2.305, 6.132, 20.327], [-3.117, 9.868, 20.326], [-1.538, 0.696, 20.383], [-3.938, 4.081, 20.356], [-6.369, 7.418, 20.407], [-0.61, 6.565, 20.312], [-1.873, 8.215, 20.426], [-4.359, 11.529, 20.362], [-2.72, 2.436, 20.472], [-5.154, 5.719, 20.518], [0.649, 4.903, 20.409]]}, "structure_relaxed_in_r2scan": {"lattice_angstrom": [[4.156, 8.311, 0.0], [-8.311, 4.156, 0.0], [0.922, 1.54, 38.799]], "species": ["O", "Nb", "Nb", "Nb", "Nb", "Nb", "Nb", "O", "Nb", "Nb", "Nb", "O", "Nb", "O", "O", "O", "O", "O", "O", "O", "O", "O", "O", "Nb", "O", "O", "Al", "Al", "Al", "Al", "Al", "As", "As", "As", "As", "As", "In", "In", "In", "In", "In", "As", "As", "As", "As", "As", "Al", "Al", "Al", "Al", "Al", "As", "As", "As", "As", "As", "In", "In", "In", "In", "In", "As", "As", "As", "As", "As", "Al", "Al", "Al", "Al", "Al", "As", "As", "As", "As", "As", "In", "In", "In", "In", "In", "As", "As", "As", "As", "As", "Al", "Al", "Al", "Al", "Al", "As", "As", "As", "As", "As", "In", "In", "In", "In", "In", "As", "As", "As", "As", "As", "Al", "Al", "Al", "Al", "Al", "Nb", "O", "O", "O", "O", "Nb", "Nb", "O", "O", "O", "O", "O", "O", "O", "O", "O", "O", "Nb", "Nb", "Nb", "Nb", "Nb", "Nb", "Nb", "Nb", "Nb", "Nb", "O", "O", "O", "O", "O", "O", "O", "O", "O", "O", "O", "Nb", "Nb", "Nb", "Nb", "Nb", "Nb", "Nb", "Nb", "Nb", "Nb", "Nb", "Nb", "Nb", "Nb", "Nb", "O", "O", "O", "O", "O", "O", "O", "O", "O", "O", "O", "O", "O", "O", "O", "Nb", "Nb", "Nb", "Nb", "Nb"], "cartesian_positions_angstrom": [[-0.755, 0.441, -16.763], [1.328, 4.578, -16.42], [1.812, 7.476, -16.422], [-1.562, 5.104, -16.433], [-1.919, 2.101, -16.38], [-3.628, 11.275, -16.356], [-3.994, 8.248, -16.399], [0.14, 6.293, -16.396], [-1.196, 7.916, -16.386], [0.916, 1.63, -16.328], [-4.827, 2.53, -16.335], [-3.154, 3.768, -16.331], [-4.388, 5.47, -16.275], [-5.746, 7.055, -16.283], [-2.384, 9.642, -16.279], [-7.52, 4.32, -14.857], [1.739, 8.934, -14.842], [-0.541, 2.283, -14.546], [3.073, 6.787, -14.54], [-1.478, 5.156, -14.443], [-4.143, 8.373, -14.415], [-0.936, 8.007, -14.346], [1.201, 4.543, -14.317], [-2.7, 6.876, -14.289], [-4.197, 5.366, -14.26], [-4.385, 2.454, -14.198], [-0.429, 3.901, -13.764], [0.309, 9.099, -13.731], [3.388, 8.601, -13.888], [-5.503, 9.317, -13.77], [-4.321, 3.961, -13.148], [-6.456, 4.125, -11.957], [-2.084, 4.027, -11.844], [1.875, 8.415, -11.89], [-2.851, 8.226, -11.704], [-5.321, 8.396, -11.513], [-2.146, 10.438, -10.266], [-6.131, 6.066, -10.256], [-2.162, 6.165, -10.215], [-2.082, 2.062, -10.147], [2.156, 6.343, -10.149], [-0.016, 6.228, -8.681], [0.063, 2.098, -8.655], [-0.054, 10.357, -8.632], [-4.164, 6.164, -8.527], [-4.116, 10.478, -8.517], [-4.165, 4.094, -7.221], [-4.164, 8.319, -7.257], [0.024, 0.069, -7.212], [0.011, 4.16, -7.288], [-0.014, 8.297, -7.278], [-6.225, 4.159, -5.867], [-6.241, 8.316, -5.912], [2.066, 8.32, -5.914], [-2.061, 4.146, -5.914], [-2.081, 8.306, -5.911], [-2.078, 10.389, -4.298], [-6.233, 6.233, -4.298], [2.078, 6.233, -4.298], [-2.078, 2.078, -4.298], [-2.078, 6.233, -4.298], [-4.156, 2.078, -2.695], [-4.156, 6.233, -2.695], [-4.156, 10.389, -2.695], [0.0, 2.078, -2.695], [0.0, 6.233, -2.695], [-4.156, 4.156, -1.348], [-4.156, 8.311, -1.348], [0.0, 0.0, -1.348], [0.0, 4.156, -1.348], [0.0, 8.311, -1.348], [-6.233, 4.156, 0.0], [-6.233, 8.311, 0.0], [2.078, 8.311, 0.0], [-2.078, 4.156, 0.0], [-2.078, 8.311, 0.0], [-2.078, 10.389, 1.603], [-6.233, 6.233, 1.603], [2.078, 6.233, 1.603], [-2.078, 2.078, 1.603], [-2.078, 6.233, 1.603], [-4.156, 2.078, 3.206], [-4.156, 6.233, 3.206], [-4.156, 10.389, 3.206], [0.0, 2.078, 3.206], [0.0, 6.233, 3.206], [-4.156, 4.156, 4.554], [-4.156, 8.311, 4.554], [0.0, 0.0, 4.554], [0.0, 4.156, 4.554], [0.0, 8.311, 4.554], [-6.238, 4.157, 5.904], [-6.224, 8.342, 5.877], [2.089, 8.209, 5.886], [-2.083, 4.147, 5.917], [-2.091, 8.384, 5.914], [-2.127, 1.973, 7.436], [-6.222, 6.271, 7.448], [-2.036, 6.29, 7.479], [-2.137, 10.453, 7.596], [2.145, 6.174, 7.595], [0.026, 10.202, 9.093], [-0.005, 2.196, 8.97], [-4.222, 6.354, 9.12], [0.017, 6.264, 9.124], [-4.156, 10.376, 9.255], [-3.525, 4.136, 9.793], [-0.897, 4.214, 10.078], [-3.227, 8.451, 10.624], [-0.657, 8.019, 10.714], [0.272, 1.962, 11.353], [-4.325, 11.386, 11.819], [-3.992, 4.052, 11.703], [-6.979, 4.635, 11.794], [-0.842, 3.435, 11.808], [-1.225, 0.875, 11.839], [-5.104, 5.809, 11.876], [-2.758, 2.342, 11.832], [-6.608, 7.149, 11.908], [-3.67, 7.211, 11.922], [0.013, 9.22, 11.927], [-3.08, 9.791, 11.943], [2.299, 6.319, 11.944], [-0.738, 6.741, 12.031], [0.219, 1.975, 13.972], [-5.589, 2.788, 13.962], [-2.289, 5.3, 13.953], [-4.792, 8.638, 14.016], [-0.632, 6.572, 13.836], [-3.922, 4.03, 13.823], [-3.605, 6.918, 13.91], [-3.163, 9.927, 13.917], [2.335, 6.178, 13.874], [-0.114, 9.481, 13.927], [-6.834, 4.439, 13.912], [-1.083, 3.637, 13.921], [-6.39, 7.35, 13.932], [-1.461, 0.748, 13.946], [1.063, 7.795, 14.072], [-0.179, 9.447, 16.067], [-6.848, 4.475, 16.069], [-1.023, 3.643, 16.059], [-3.528, 6.977, 16.061], [2.28, 6.151, 16.07], [-3.1, 9.866, 16.067], [-1.425, 0.74, 16.083], [-3.952, 4.054, 16.024], [-6.471, 7.368, 16.087], [-0.635, 6.528, 16.063], [-1.844, 8.201, 16.1], [-4.356, 11.518, 16.08], [-2.689, 2.41, 16.05], [-5.192, 5.731, 16.063], [0.632, 4.905, 16.09], [-0.207, 9.449, 18.168], [-6.836, 4.481, 18.204], [-1.033, 3.643, 18.195], [-3.532, 6.964, 18.166], [2.286, 6.13, 18.16], [-3.104, 9.876, 18.164], [-1.439, 0.721, 18.201], [-3.944, 4.063, 18.169], [-6.446, 7.394, 18.193], [-0.624, 6.559, 18.146], [-5.598, 2.815, 18.223], [0.216, 1.982, 18.265], [-2.28, 5.299, 18.21], [-4.776, 8.626, 18.214], [1.049, 7.798, 18.214], [-0.212, 9.474, 20.284], [-6.825, 4.435, 20.356], [-1.051, 3.696, 20.345], [-3.511, 6.948, 20.311], [2.294, 6.141, 20.262], [-3.132, 9.848, 20.27], [-1.496, 0.716, 20.319], [-3.944, 4.065, 20.313], [-6.405, 7.389, 20.368], [-0.622, 6.549, 20.242], [-1.872, 8.199, 20.365], [-4.362, 11.53, 20.366], [-2.703, 2.428, 20.402], [-5.161, 5.708, 20.431], [0.657, 4.894, 20.382]]}}, {"contact_face": "(100)", "contact_strains_percent": [-1.5, -1.5], "area_angstrom2": 69.1, "formula": "Al18As32In14Nb39O44", "electron_barrier_eV": 0.16, "hole_barrier_eV": 1.2, "interface_energy_J_per_m2": -0.24, "rough_electron_barriers_at_the_semiconductors_upper_and_lower_faces_from_the_field_in_its_middle_eV": [0.41, -0.09], "k_mesh": [4, 4, 1], "largest_force_eV_per_angstrom": 0.08, "relaxation_settled": true, "thickest_mixed_layer_angstrom": 0.1, "contact_atoms": 83, "contact_atoms_over_3.6_angstrom_from_the_semiconductors": 51, "structure_from_the_learned_potential": {"lattice_angstrom": [[8.311, 0.0, 0.0], [0.0, 8.311, 0.0], [2.085, -2.104, 38.726]], "species": ["O", "O", "O", "O", "Nb", "Nb", "Nb", "Nb", "Nb", "Nb", "Nb", "Nb", "O", "O", "O", "O", "O", "O", "Nb", "Nb", "O", "O", "Nb", "Al", "As", "As", "As", "As", "In", "In", "Al", "Al", "Al", "Al", "As", "As", "As", "As", "In", "In", "In", "In", "As", "As", "As", "As", "Al", "Al", "Al", "Al", "As", "As", "As", "As", "In", "In", "In", "In", "As", "As", "As", "As", "Al", "Al", "Al", "Al", "As", "As", "As", "As", "In", "In", "In", "In", "As", "As", "As", "As", "Al", "Al", "Al", "Al", "As", "As", "As", "As", "O", "O", "O", "O", "Al", "O", "O", "Nb", "Nb", "Nb", "Nb", "O", "O", "O", "O", "O", "Nb", "Nb", "Nb", "Nb", "Nb", "Nb", "Nb", "Nb", "O", "O", "O", "O", "O", "O", "O", "O", "O", "Nb", "Nb", "Nb", "Nb", "Nb", "Nb", "Nb", "Nb", "Nb", "Nb", "Nb", "Nb", "O", "O", "O", "O", "O", "O", "O", "O", "O", "O", "O", "O", "Nb", "Nb", "Nb", "Nb"], "cartesian_positions_angstrom": [[6.223, 4.164, -13.673], [6.222, -0.0, -13.668], [2.064, 4.153, -13.651], [2.064, 0.011, -13.648], [1.976, 6.237, -13.554], [6.137, 2.081, -13.591], [4.142, 0.091, -13.511], [4.144, 4.07, -13.519], [6.316, 6.237, -13.496], [8.299, 4.242, -13.512], [8.3, 8.231, -13.51], [2.157, 2.082, -13.477], [6.33, 2.081, -11.574], [8.29, 0.114, -11.529], [8.29, 4.048, -11.531], [1.945, 2.079, -11.436], [2.066, 6.236, -11.503], [6.225, 6.233, -11.401], [0.046, 6.237, -11.508], [4.273, 2.086, -11.516], [4.157, 8.318, -11.468], [4.159, 4.16, -11.475], [4.085, 6.241, -11.512], [-0.104, 2.084, -11.36], [3.774, 6.242, -8.665], [7.983, 2.084, -8.721], [0.377, 6.239, -8.645], [4.573, 2.086, -8.644], [2.126, 2.07, -9.179], [6.232, 6.229, -9.088], [0.002, 0.022, -7.278], [0.004, 4.144, -7.276], [4.156, 8.317, -7.255], [4.153, 4.164, -7.256], [6.24, -0.022, -5.918], [6.239, 4.179, -5.92], [2.075, 0.027, -5.917], [2.075, 4.13, -5.915], [6.233, 6.233, -4.298], [6.233, 2.078, -4.298], [2.078, 6.233, -4.298], [2.078, 2.078, -4.298], [0.0, 6.233, -2.695], [0.0, 2.078, -2.695], [4.156, 6.233, -2.695], [4.156, 2.078, -2.695], [0.0, 0.0, -1.348], [0.0, 4.156, -1.348], [4.156, 8.311, -1.348], [4.156, 4.156, -1.348], [6.233, 0.0, 0.0], [6.233, 4.156, 0.0], [2.078, 0.0, 0.0], [2.078, 4.156, 0.0], [6.233, 6.233, 1.603], [6.233, 2.078, 1.603], [2.078, 6.233, 1.603], [2.078, 2.078, 1.603], [0.0, 6.233, 3.206], [0.0, 2.078, 3.206], [4.156, 6.233, 3.206], [4.156, 2.078, 3.206], [0.0, 0.0, 4.554], [0.0, 4.156, 4.554], [4.156, 8.311, 4.554], [4.156, 4.156, 4.554], [6.234, 0.096, 5.902], [6.234, 4.051, 5.903], [2.076, 0.093, 5.904], [2.077, 4.048, 5.901], [2.08, 6.224, 7.3], [6.23, 6.23, 7.3], [2.072, 2.072, 7.705], [6.234, 2.073, 7.706], [8.311, 6.221, 8.828], [4.155, 6.22, 8.83], [4.154, 2.067, 9.402], [8.31, 2.068, 9.419], [4.15, 8.046, 10.451], [8.306, 4.404, 10.456], [8.31, 8.038, 10.453], [4.155, 4.396, 10.454], [2.081, 4.949, 11.744], [6.226, 4.937, 11.76], [2.082, 7.504, 11.762], [6.226, 7.493, 11.746], [6.458, 2.065, 14.364], [1.831, 2.051, 14.365], [8.31, 0.211, 14.409], [8.29, 3.904, 14.412], [8.3, 2.058, 14.396], [4.146, 4.127, 14.441], [4.144, 8.294, 14.444], [6.146, 4.226, 14.485], [2.145, 8.204, 14.488], [2.128, 4.226, 14.513], [6.165, 8.203, 14.514], [2.023, 6.22, 14.538], [6.239, 6.207, 14.535], [8.3, 2.055, 16.389], [4.145, 2.055, 16.687], [8.304, 6.212, 16.71], [4.196, 8.281, 16.532], [4.097, 4.14, 16.53], [6.193, 1.965, 16.539], [2.098, 2.139, 16.54], [2.081, 6.154, 16.574], [0.076, 4.162, 16.556], [8.216, 8.259, 16.554], [6.218, 6.263, 16.574], [4.148, 6.21, 16.756], [4.148, 4.12, 18.716], [4.15, 8.306, 18.729], [8.301, 4.106, 18.717], [8.309, 8.322, 18.706], [6.245, 2.066, 18.697], [6.23, 6.219, 18.745], [2.042, 2.047, 18.697], [2.056, 6.206, 18.746], [6.226, 4.136, 18.878], [6.227, 8.303, 18.63], [2.069, 4.122, 18.628], [2.078, 8.288, 18.881], [4.252, 4.133, 20.865], [4.046, 8.288, 20.882], [8.203, 4.132, 20.874], [8.407, 8.289, 20.861], [6.227, 2.156, 20.863], [6.229, 6.105, 20.874], [2.073, 1.951, 20.865], [2.071, 6.312, 20.881], [4.149, 2.054, 20.871], [4.149, 6.212, 20.876], [8.303, 2.057, 20.877], [8.304, 6.21, 20.878], [4.145, 4.133, 22.988], [4.142, 8.293, 23.035], [8.298, 4.133, 23.023], [8.3, 8.292, 22.972], [6.214, 2.055, 22.994], [6.214, 6.208, 23.009], [2.067, 2.056, 22.991], [2.065, 6.215, 23.005], [6.229, 4.132, 22.864], [6.213, 8.287, 23.122], [2.062, 4.133, 23.123], [2.079, 8.291, 22.873]]}, "structure_relaxed_in_r2scan": {"lattice_angstrom": [[8.311, 0.0, 0.0], [0.0, 8.311, 0.0], [2.124, -2.086, 38.647]], "species": ["O", "O", "O", "O", "Nb", "Nb", "Nb", "Nb", "Nb", "Nb", "Nb", "Nb", "O", "O", "O", "O", "O", "O", "Nb", "Nb", "O", "O", "Nb", "Al", "As", "As", "As", "As", "In", "In", "Al", "Al", "Al", "Al", "As", "As", "As", "As", "In", "In", "In", "In", "As", "As", "As", "As", "Al", "Al", "Al", "Al", "As", "As", "As", "As", "In", "In", "In", "In", "As", "As", "As", "As", "Al", "Al", "Al", "Al", "As", "As", "As", "As", "In", "In", "In", "In", "As", "As", "As", "As", "Al", "Al", "Al", "Al", "As", "As", "As", "As", "O", "O", "O", "O", "Al", "O", "O", "Nb", "Nb", "Nb", "Nb", "O", "O", "O", "O", "O", "Nb", "Nb", "Nb", "Nb", "Nb", "Nb", "Nb", "Nb", "O", "O", "O", "O", "O", "O", "O", "O", "O", "Nb", "Nb", "Nb", "Nb", "Nb", "Nb", "Nb", "Nb", "Nb", "Nb", "Nb", "Nb", "O", "O", "O", "O", "O", "O", "O", "O", "O", "O", "O", "O", "Nb", "Nb", "Nb", "Nb"], "cartesian_positions_angstrom": [[6.186, 4.169, -13.693], [6.187, -0.005, -13.69], [2.038, 4.152, -13.678], [2.036, 0.01, -13.677], [2.017, 6.238, -13.578], [6.136, 2.083, -13.635], [4.112, 0.016, -13.533], [4.116, 4.147, -13.533], [6.195, 6.234, -13.512], [8.267, 4.199, -13.557], [8.269, 8.28, -13.558], [2.076, 2.081, -13.529], [6.294, 2.078, -11.612], [8.244, 0.103, -11.567], [8.251, 4.052, -11.57], [1.891, 2.084, -11.474], [2.026, 6.234, -11.545], [6.194, 6.237, -11.428], [0.01, 6.233, -11.573], [4.257, 2.084, -11.569], [4.119, 8.324, -11.503], [4.118, 4.149, -11.5], [4.048, 6.235, -11.556], [-0.148, 2.076, -11.416], [3.738, 6.234, -8.657], [7.965, 2.078, -8.723], [0.386, 6.232, -8.687], [4.579, 2.08, -8.666], [2.121, 2.078, -9.274], [6.212, 6.234, -9.157], [0.004, 0.001, -7.29], [0.003, 4.154, -7.289], [4.15, 8.322, -7.262], [4.149, 4.147, -7.262], [6.24, -0.018, -5.913], [6.239, 4.174, -5.913], [2.07, 0.022, -5.907], [2.07, 4.134, -5.907], [6.233, 6.233, -4.298], [6.233, 2.078, -4.298], [2.078, 6.233, -4.298], [2.078, 2.078, -4.298], [0.0, 6.233, -2.695], [0.0, 2.078, -2.695], [4.156, 6.233, -2.695], [4.156, 2.078, -2.695], [0.0, 0.0, -1.348], [0.0, 4.156, -1.348], [4.156, 8.311, -1.348], [4.156, 4.156, -1.348], [6.233, 0.0, 0.0], [6.233, 4.156, 0.0], [2.078, 0.0, 0.0], [2.078, 4.156, 0.0], [6.233, 6.233, 1.603], [6.233, 2.078, 1.603], [2.078, 6.233, 1.603], [2.078, 2.078, 1.603], [0.0, 6.233, 3.206], [0.0, 2.078, 3.206], [4.156, 6.233, 3.206], [4.156, 2.078, 3.206], [0.0, 0.0, 4.554], [0.0, 4.156, 4.554], [4.156, 8.311, 4.554], [4.156, 4.156, 4.554], [6.234, 0.094, 5.904], [6.234, 4.06, 5.903], [2.077, 0.094, 5.904], [2.077, 4.06, 5.904], [2.078, 6.232, 7.327], [6.232, 6.232, 7.325], [2.077, 2.077, 7.697], [6.234, 2.077, 7.697], [8.31, 6.232, 8.849], [4.156, 6.231, 8.845], [4.155, 2.075, 9.374], [8.311, 2.078, 9.386], [4.156, 8.066, 10.457], [8.308, 4.406, 10.469], [8.31, 8.06, 10.466], [4.156, 4.395, 10.457], [2.086, 4.935, 11.767], [6.221, 4.935, 11.774], [2.085, 7.528, 11.767], [6.225, 7.529, 11.77], [6.48, 2.078, 14.363], [1.826, 2.08, 14.353], [8.311, 0.241, 14.399], [8.311, 3.919, 14.41], [8.309, 2.08, 14.418], [4.152, 4.139, 14.416], [4.155, 8.33, 14.415], [6.168, 4.243, 14.482], [2.142, 8.227, 14.472], [2.144, 4.242, 14.475], [6.169, 8.226, 14.476], [2.007, 6.234, 14.506], [6.301, 6.236, 14.509], [8.311, 2.076, 16.377], [4.155, 2.078, 16.603], [8.309, 6.232, 16.64], [4.149, 8.313, 16.485], [4.152, 4.157, 16.488], [6.183, 2.079, 16.54], [2.126, 2.07, 16.529], [2.078, 6.24, 16.521], [-0.003, 4.203, 16.557], [8.318, 8.263, 16.542], [6.227, 6.24, 16.525], [4.152, 6.235, 16.651], [4.158, 4.14, 18.66], [4.155, 8.328, 18.666], [8.309, 4.118, 18.673], [8.313, 8.352, 18.653], [6.266, 2.077, 18.656], [6.247, 6.228, 18.686], [2.042, 2.075, 18.646], [2.06, 6.233, 18.681], [6.232, 4.148, 18.654], [6.234, 8.314, 18.694], [2.077, 4.148, 18.699], [2.08, 8.315, 18.706], [4.162, 4.155, 20.798], [4.149, 8.307, 20.8], [8.302, 4.156, 20.799], [8.318, 8.309, 20.776], [6.232, 2.086, 20.793], [6.234, 6.22, 20.812], [2.079, 2.07, 20.786], [2.081, 6.234, 20.804], [4.156, 2.077, 20.768], [4.159, 6.229, 20.773], [8.31, 2.077, 20.781], [8.311, 6.231, 20.774], [4.156, 4.144, 22.905], [4.158, 8.314, 22.923], [8.307, 4.145, 22.929], [8.309, 8.314, 22.868], [6.237, 2.078, 22.908], [6.236, 6.228, 22.921], [2.071, 2.075, 22.885], [2.069, 6.228, 22.9], [6.231, 4.156, 22.871], [6.22, 8.306, 22.89], [2.073, 4.154, 22.892], [2.092, 8.304, 22.852]]}}], "notes_on_the_results": {"notes": ["at electron barriers under 0.08 eV the Fermi level is inside r²SCAN's own conduction band, whose electrons may hold the barrier up", "a negative interface energy may mean that the two crystals gain by reacting, or may come from where a free chemical potential was put in its range. The barrier is that of the arrangements found, and another search could give a different one", "the search could add or remove atoms at the chemical potentials given, as if from a reservoir, and the interface energy includes what that gained; had the two crystals been their only source, with pure elements left over or the alloy's proportions shifted, the same cells would give 1.30 J/m², or less if those elements reacted in turn", "along (001) this ordered alloy is a stack of pure planes, and the search tried only three of each face's four endings, so which parent compound's layer meets the contact, and a surplus of up to a plane, may come from that limit or from only a slight preference"]}, "run_times": ["structure search with the learned potential PET-MAD, 2 runs (147 to 184 atoms): 508 to 768 s each on 16 vCPUs (AMD EPYC, Intel Xeon).", "r²SCAN relaxation in our DFT code, 2 runs (147 to 184 atoms): 367 to 465 s each on 16 vCPUs (AMD EPYC).", "r²SCAN single point in our DFT code (184 atoms): 827 s on 60 vCPUs (Intel Xeon).", "r²SCAN single point in our DFT code (147 atoms): 182 s on 16 vCPUs (AMD EPYC)."]}